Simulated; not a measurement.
{"formula": "Sc2Ru3Sn5", "space_group": "I-43m", "property": "Mössbauer parameters", "of": {"nucleus": "119Sn"}, "method": {"name": "r²SCAN", "program": "dft", "known_error": "In our tests its isomer shifts missed 27 measured ones by 0.12 mm/s on average, and its splittings were typically a quarter off, and too large for tin(II)."}, "notes": ["The parameters are for atoms at rest. Velocities are for the γ ray of 23.87 keV. The splitting has the sign of eQVzz, for the excited level's tabulated quadrupole moment Q of −132 mb (Stone, IAEA, INDC(NDS)-0833, 2021). A site's number counts its element's sites in the structure's order.", "The isomer shift is against CaSnO₃ or SnO₂, from the density at the nucleus by a straight line that is fitted to the measured shifts of 27 sites. How well it ranks similar crystals hasn't been tested.", "Spin–orbit coupling is left out, which can move the gradients at and beside Sn. In our tests it moved some heavy elements' by next to nothing, and Bi's in Bi₂Se₃ by over half."], "structure": {"cell": {"a": 9.323}, "sites": [["Sc", "8c", 0.1877, 0.1877, 0.1877], ["Ru", "12e", 0.3448, 0, 0], ["Sn", "8c", 0.3738, 0.3738, 0.3738], ["Sn", "12d", 0.25, 0.5, 0]], "relaxed_in": "r²SCAN", "starting_structure": "a guess, made by putting other elements into another crystal's structure, and relaxing or resizing it with learned potentials"}, "values": {"sites": {"Sn1": {"isomer_shift_mm_per_s": 1.79, "quadrupole_splitting_mm_per_s": -2.41, "Vzz_1e21_V_per_m2": 29.0, "asymmetry": 0, "Vzz_axis": "along ⟨111⟩"}, "Sn2": {"isomer_shift_mm_per_s": 1.89, "quadrupole_splitting_mm_per_s": 1.21, "Vzz_1e21_V_per_m2": -14.6, "asymmetry": 0, "Vzz_axis": "along ⟨100⟩"}}, "mean_isomer_shift_mm_per_s": 1.85}, "ground_state": {"method": "r²SCAN", "program": "dft", "energy_above_hull_meV_per_atom": 36, "magnetic_order": "none"}, "notes_on_the_results": {"notes": ["By Löwdin's projections, Sn1's valence shell holds 1.37 s and 2.80 p electrons, of which the p orbital along the axis of Vzz holds 0.78 electrons, and the two across it 1.01 each on average; Sn2's valence shell holds 1.43 s and 2.67 p electrons, of which the p orbital along the axis of Vzz holds 0.94 electrons, and the two across it 0.87 each on average. These counts move charge from anions to cations, so they compare only between sites with like neighbours, and to about 0.03 electron. In our tests such counts followed large changes of a gradient, but not always those of about 10%. In a few test crystals an s electron was worth about +3.6 mm/s of shift, and a p electron −0.4."]}, "run_times": {"this_property": ["r²SCAN single point with electric field gradients (20 atoms, 8×8×8 k-mesh): 32 s on 16 vCPUs (Intel Xeon).", "r²SCAN single point with electric field gradients (20 atoms, 6×6×6 k-mesh): 68 s on 4 vCPUs (Intel Xeon).", "r²SCAN single point (20 atoms, 6×6×6 k-mesh): 57 s on 4 vCPUs (AMD EPYC).", "Together these used 17 vCPU-minutes."]}}